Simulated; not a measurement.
{"formula": "YVSe2S2", "space_group": "P-1", "property": "orbital make-up of the electronic states", "method": {"name": "r²SCAN+rVV10, with Löwdin's projections of the states", "program": "our DFT code", "known_error": "In our tests on 61 crystals, our DFT code and VASP agreed within 0.05 eV on a centre and 1 point on a share nine times in ten, but another choice of orbitals often changes a share by 10 to 60% of itself, and typically moves a centre by 0.1 eV, or by 0.3 for an early metal's d and 0.7 for a metal's p."}, "notes": ["Our DFT code projects the states on free atoms' orbitals, made orthogonal by Löwdin's method, and our own script averages over energy, so counts and shares are approximate.", "A shell's centre is the mean energy of the middle 80% of its filled states, over all its element's atoms, and its marks are the means around their 10% and 90% points. Its count includes its share of the bonds, so a formally empty shell has one too.", "Energies are from the valence-band top, and states are counted down to −17 eV. A shell may have gaps between its marks, so its centre is a mean and needn't be a level. Weight in a distant band can pull a mark far out, and the centre too.", "The shares of the highest filled and the lowest empty state are means over any states that are degenerate with them. Those within 0.3 eV can differ, since a flatter band nearby can outweigh that state.", "The rest of the states lies in shells that aren't named, such as most elements' outer s, or in no orbital, as between the atoms. Most metals' empty p shells aren't projected on, so their neighbours' counts and shares take in part of that weight.", "The d shell of Y is wide enough to take in part of the neighbours' states, so its weight in the filled states can be too high.", "These states are calculated without spin–orbit coupling, which would split Se 4p."], "caution": "The crystal's structure or ground state is in some doubt; see the notes after the results.", "values": {"filled_shells": {"Y 4d": {"electrons_per_atom": 1.8, "centre_eV": null, "lower_mark_eV": null, "upper_mark_eV": -1.0}, "V 3d": {"electrons_per_atom": 3.7, "centre_eV": -2.52, "lower_mark_eV": null, "upper_mark_eV": -1.4}, "Se 4p": {"electrons_per_atom": 4.4, "centre_eV": -1.97, "lower_mark_eV": -3.5, "upper_mark_eV": -0.6}, "S 3p": {"electrons_per_atom": 4.5, "centre_eV": -2.54, "lower_mark_eV": -3.8, "upper_mark_eV": -1.0}}, "shares_within_0.3_eV_of_the_valence_band_top_percent": {"Se 4p": 62, "S 3p": 22, "V 3d": 10, "Y 4d": 4, "the rest": 2}, "shares_within_0.3_eV_of_the_conduction_band_bottom_percent": {"V 3d": 71, "Se 4p": 10, "Y 4d": 7, "S 3p": 6, "the rest": 6}, "shares_of_the_highest_filled_state_percent": {"Se 4p": 66, "S 3p": 20, "V 3d": 7, "Y 4d": 5, "the rest": 2}, "shares_of_the_lowest_empty_state_percent": {"V 3d": 74, "Se 4p": 10, "Y 4d": 6, "S 3p": 4, "the rest": 6}}, "structure": {"cell": {"a": 6.579, "b": 6.71, "c": 7.03, "alpha": 87.09, "beta": 90.16, "gamma": 83.24}, "sites": [["Y", "2i", 0.1976, 0.21, 0.0574], ["V", "2i", 0.2922, 0.7566, 0.8043], ["Se", "2i", 0.3952, 0.773, 0.111], ["Se", "2i", 0.4383, 0.256, 0.3887], ["S", "2i", 0.0799, 0.0216, 0.742], ["S", "2i", 0.1003, 0.5186, 0.7749]], "relaxed_in": "r²SCAN+rVV10", "starting_structure": "a calculated one from the Open Quantum Materials Database"}, "ground_state": {"method": "r²SCAN+rVV10", "program": "our DFT code", "energy_above_hull_meV_per_atom": 134, "magnetic_order": "none"}, "notes_on_the_results": {"notes": ["Part of Y 4d lies far down, among the s bands, which pull its lower mark down to −11.9 eV, and can pull its centre too, which comes out at −3.40 eV, so neither is given as a value.", "Part of V 3d lies far down, among the s bands, which pull its lower mark down to −5.5 eV, so that isn't given as a value.", "The remaining notes are on the crystal's structure and ground state.", "At its size, the gap in r²SCAN+rVV10 is typically 20 to 40% too narrow, by our tests, and can be under half the real one."]}, "run_times": {"this_property": ["Our DFT code, r²SCAN+rVV10 single point with density of states (12 atoms, 4×4×4 k-mesh, 648-point k-mesh for the density of states): 59 s on 16 vCPUs (AMD EPYC)."]}}